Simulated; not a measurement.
{"formula": "Sc2ZrSn", "space_group": "P4/mmm", "property": "plasma frequency and Fermi velocity", "method": {"name": "r²SCAN", "program": "The DFT code and BoltzTraP2 26.3.1", "known_error": "In our tests on 28 metals, its plasma frequencies missed the measured ones by 13% in the median and were mostly too high, most of all in the magnets Fe and FeSn, at 1.7 and 2.6 times the measured."}, "notes": ["BoltzTraP2 interpolated the bands from 224 irreducible k-points. The sums over the Fermi surface are at 300 K, without spin–orbit coupling. The plasma frequency is Drude's, unscreened. All electrons are taken to have one mean free path λ, which isn't calculated. Correlations that make electrons heavier are left out.", "These are the figures of the magnetic order that is given, and can change much with that order.", "The remaining notes are on the crystal's structure and ground state.", "r²SCAN can give a metal moments that are too large, or that the real one lacks, and can choose the wrong order."], "values": {"plasma_frequency_eV": 3.55, "rms_fermi_velocity_1e5_m_per_s": 3.66, "resistivity_times_mean_free_path_1e-16_ohm_m2": 14.9, "lowest_plasma_frequency_eV": 3.4, "highest_plasma_frequency_eV": 3.63, "resistivity_times_mean_free_path_along_best_axis_1e-16_ohm_m2": 14.1, "resistivity_times_mean_free_path_along_worst_axis_1e-16_ohm_m2": 16.9, "spin_polarisation_of_current_percent": -17}, "structure": {"cell": {"a": 4.513, "c": 4.471}, "sites": [["Sc", "2e", 0, 0.5, 0.5], ["Zr", "1a", 0, 0, 0], ["Sn", "1c", 0.5, 0.5, 0]], "relaxed_in": "r²SCAN", "starting_structure": "a calculated one from the Alexandria database"}, "ground_state": {"method": "r²SCAN", "program": "dft", "energy_above_hull_meV_per_atom": 86, "magnetic_order": "ferromagnetic"}, "notes_on_the_results": {"notes": ["The plasma frequency is 3.63 eV in the ab plane and 3.40 along c, with a root mean square of 3.55.", "The resistivity times λ is 14.1 × 10⁻¹⁶ Ω m² in the ab plane and 16.9 along c, with a harmonic mean of 14.9.", "The mean plasma frequency is 2.29 eV for the majority spin and 2.72 eV for the minority spin, which add in squares. In these sums the two spins have 0.34 and 0.48 states per eV and atom, with root-mean-square velocities of 3.67 and 3.66 × 10⁵ m/s. With one relaxation time, the current's spin polarisation is 17%, in favour of the minority spin."]}, "run_times": {"this_property": ["r²SCAN single point with band energies, 3 runs (4 atoms, 2,304 k-points, spin-polarised): from 11 s (bands at 96 k-points) to 19 s (bands at 320 k-points) on 16 vCPUs (AMD EPYC), summing to 43 s.", "BoltzTraP2, band interpolation and Boltzmann transport, 2 runs (4 atoms, 10 bands): 6 s (96 irreducible k-points) and 7 s (224 irreducible k-points) on 4 vCPUs (Intel Xeon).", "Together these used 12 vCPU-minutes."]}}